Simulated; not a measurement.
{"molecule": "P(OMe)2", "what": "The cross section and rate for the ionisation of dimethoxophosphorus by electrons, with its polarisability, in the gas", "formula": "C2H6O2P", "ligands": {"OMe": "methoxo"}, "about": "Each species is calculated as one molecule in vacuum, in its lowest form found. Molecules are chosen to fill series, and some have never been made.", "series": ["The ions of M(OMe)2, in the gas", "The ions of PX2, in the gas", "The ions of PH₂₋ₙ(OMe)ₙ, in the gas", "The ions of P(OMe)ₙ, in the gas"], "method": {"structure": "The lowest form found of the neutral, a doublet, from starts that the learned potential OrbMol-v2 proposed. It was relaxed in ωB97X-D3(BJ), in PySCF.", "cross_section": "The binary-encounter-Bethe (BEB) model of Kim and Rudd (Phys. Rev. A 50, 3954), a formula with no fitted constant, on the binding and kinetic energies of Hartree–Fock orbitals from PySCF 2.15.1. Those are in def2-TZVP. The level with the largest share (96%) of the orbital that ωB97X-D3(BJ)'s ion lacks is moved to ωB97M-V's vertical ionisation energy, as is any that lies above that, and the others keep Hartree–Fock's energies, which are often too deep. The rates depend strongly on those levels, so they're rougher than the peak. It's the total over all the ions that a collision gives, but leaves out excitation followed by autoionisation. Orbitals of like energies are listed together. Atoms beyond Ne have that basis uncontracted, and SBKJC core potentials, after Huo and Kim (Chem. Phys. Lett. 319, 576). Ionisation from those cores is left out.", "on_G₀W₀'s_levels": "The same sum, on ωB97X-D3(BJ)'s orbitals in that basis, with their binding energies from PySCF's G₀W₀ (density-fitted, by analytic continuation), and with no level moved. Each estimates a band of the photoelectron spectrum, without spin–orbit coupling, though beyond about 20 eV a real band often breaks up into satellites. Levels that DFT puts deeper than 40 eV only keep DFT's energies, and are marked so. A level's make-up is Löwdin's, in the free atoms' orbitals. Each spin has levels of its own, which only roughly stand for the ion's multiplets.", "dipole_and_polarisability": "ωB97M-V without its VV10 term, in PySCF, with all electrons in x2c-TZVPPall and diffuse functions. The polarisability is the electronic part alone, from the dipole in small static fields."}, "checks_against_measurements": ["On 13 measured peak cross sections of main-group molecules (etchants, CO2 and halides of Si, Ga, Ge and Sn), BEB on Hartree–Fock's levels is off by a mean of 1.54 Å² (20.6%), and it misses the limits that were set beforehand (20% in values, 50% in their differences, and 85% of those with the right sign). Its mean signed error is -9.8%, and its largest is 3.71 Å². Its differences between related molecules are 38% off, and 10 of the 11 that are clearly not zero have the right sign. On those 13, BEB on G₀W₀'s levels is off by 22.7%, and misses the limits too. On 7 more (alcohols, oxides of nitrogen and C2H2), which are too few to judge, the two are off by 12.5% and 20.6%, or 16.1% and 19.5% with a rough value for SiMe4.", "The rates, and the cross sections away from the peak, aren't checked.", "On 240 measured photoelectron bands up to 20 eV, of 50 small closed-shell molecules with no metal (matched in order), G₀W₀ is off by a mean of 0.24 eV (1.6%) and at most 1.0 eV, which passes the limit of 3% that was set beforehand. On 58 measured first bands of closed shells, many with heavy atoms, G₀W₀ is off by a mean of 0.15 eV (1.3%) and at most 0.5 eV, which passes the limit of 3% that was set beforehand. Radicals' aren't checked.", "On 16 measured polarisabilities (of hydrides, halides, three metallocenes and OsO4), ωB97M-V is off by a mean of 0.31 Å³ (3.6%), which passes the limit of 6% that was set beforehand, as do its trends. It had no case like this one, so this counts as unchecked."], "vertical_ionisation_energy_eV": {"ωB97M-V": 7.45, "PBE0-D3(BJ)": 7.68, "r²SCAN-D4": 7.67, "B2GP-PLYP-D3(BJ)": 7.53, "CCSD(T)": 7.53}, "Hartree–Fock_orbitals_[binding_eV,kinetic_eV,electrons]": [[8.6, 28.2, 1, "moved to the ionisation energy"], [10.9, 36.0, 1], [12.0, 43.6, 1], [12.7, 55.9, 2], [13.6, 40.6, 2], [13.6, 45.7, 1], [14.0, 40.6, 1], [14.4, 44.2, 1], [14.8, 42.2, 1], [16.7, 37.0, 3], [17.1, 40.7, 2], [17.8, 41.7, 1], [18.1, 35.2, 2], [18.5, 43.3, 2], [20.7, 40.8, 1], [21.5, 38.8, 1], [25.6, 41.8, 2], [26.2, 37.9, 2], [36.9, 71.3, 2], [37.9, 64.6, 2], [307.1, 436.0, 4], [559.8, 794.4, 4]], "BEB_cross_section_Å²": {"8 eV": 0.0783, "10 eV": 0.373, "12 eV": 0.682, "15 eV": 1.52, "20 eV": 3.57, "30 eV": 7.17, "50 eV": 10.4, "70 eV": 11.3, "100 eV": 11.2, "200 eV": 9.17, "500 eV": 5.5, "1000 eV": 3.36}, "its_peak": {"eV": 81, "Å²": 11.4}, "BEB_rate_coefficient_for_Maxwellian_electrons_m³_per_s": {"kT = 2 eV": {"value": 4.4e-16, "with_the_methods'_highest_and_lowest_ionisation_energies": [3.9e-16, 4.4e-16]}, "kT = 3 eV": {"value": 2.6e-15, "with_the_methods'_highest_and_lowest_ionisation_energies": [2.4e-15, 2.6e-15]}, "kT = 5 eV": {"value": 1.4e-14, "with_the_methods'_highest_and_lowest_ionisation_energies": [1.4e-14, 1.4e-14]}, "kT = 10 eV": {"value": 7.3e-14, "with_the_methods'_highest_and_lowest_ionisation_energies": [7.2e-14, 7.3e-14]}}, "on_G₀W₀'s_levels": {"G₀W₀_levels_[binding_eV,kinetic_eV,electrons,make-up]": [[7.7, 29.8, 1, "78% P 3p"], [10.4, 45.6, 1, "49% O 2p, 20% P 3s"], [10.9, 49.7, 1, "56% O 2p"], [11.3, 59.6, 2, "76% O 2p"], [12.5, 38.9, 1, "38% O 2p, 20% P 3p"], [12.5, 46.8, 1, "48% O 2p, 21% H 1s"], [12.7, 39.3, 1, "37% O 2p"], [12.9, 43.4, 1, "40% O 2p, 23% H 1s"], [13.3, 47.9, 1, "44% O 2p, 20% C 2p"], [13.6, 45.6, 1, "37% O 2p, 21% C 2p"], [15.6, 35.1, 3, "49% C 2p, 25% H 1s"], [15.9, 38.2, 2, "40% C 2p, 34% O 2p"], [16.3, 38.1, 1, "38% O 2p, 34% C 2p"], [16.6, 32.8, 2, "40% C 2p, 31% O 2p"], [17.1, 45.0, 2, "48% O 2p, 28% C 2p"], [19.1, 40.2, 2, "30% O 2p, 20% P 3s"], [22.9, 43.7, 2, "38% C 2s, 30% H 1s"], [23.4, 38.6, 2, "36% C 2s, 26% O 2p"], [31.4, 71.8, 2, "68% O 2s"], [32.3, 63.9, 2, "62% O 2s"], [281.0, 435.6, 4, "99% C 1s", "DFT's"], [523.4, 793.8, 4, "100% O 1s", "DFT's"]], "BEB_cross_section_Å²": {"8 eV": 0.031, "10 eV": 0.291, "12 eV": 0.692, "15 eV": 1.83, "20 eV": 4.37, "30 eV": 8.4, "50 eV": 11.9, "70 eV": 12.8, "100 eV": 12.6, "200 eV": 10.2, "500 eV": 6.06, "1000 eV": 3.69}, "its_peak": {"eV": 78, "Å²": 12.8}, "BEB_rate_coefficient_for_Maxwellian_electrons_m³_per_s": {"kT = 2 eV": 4.3e-16, "kT = 3 eV": 2.8e-15, "kT = 5 eV": 1.7e-14, "kT = 10 eV": 8.6e-14}, "agreement": "Its first level, at 7.75 eV, is 4% above ωB97M-V's vertical ionisation energy. Its peak is 12% above that on Hartree–Fock's levels, and its rate at kT = 3 eV is 9% above theirs."}, "in_ωB97M-V": {"dipole_moment_D": 2.05, "mean_polarisability_Å³": 9.11}, "atoms_in_ωB97X-D3(BJ)_Å": "P 0.000 0.000 0.000; C -0.574 -2.243 1.316; O -0.112 -1.623 0.113; H -1.580 -1.893 1.564; H -0.594 -3.318 1.137; H 0.097 -2.022 2.150; C 2.331 -0.149 1.278; O 1.012 0.399 1.214; H 2.818 0.285 2.152; H 2.896 0.110 0.377; H 2.298 -1.237 1.379", "run_times": ["ωB97X-D3(BJ) relaxations of a neutral species, with its vibrations, and its single points in four functionals and with spin–orbit coupling, and its ions at that structure, its Hartree–Fock orbitals and its dipole in small fields, in PySCF (11 atoms): 708 s on 4 vCPUs (Intel Xeon).", "ωB97X-D3(BJ) single points of a neutral and its cation, with the neutral's Hartree–Fock orbitals and G0W0 levels, in PySCF (11 atoms): 72 s on 4 vCPUs (AMD EPYC)."]}